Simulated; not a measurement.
{"formula": "Cr2MoO8", "space_group": "Cmm2", "property": "magnetic ground state among collinear orders", "method": {"name": "r²SCAN+U+rVV10 (U = 1 eV on Cr and 2.7 eV on Mo)", "program": "dft", "known_error": "On oxides and halides with a U in our tests, it told rightly whether a magnet has a net moment or is an antiferromagnet in 158 of 184, missed measured ordered moments by 0.3 μB on average, and gave an order to 10 of 11 that really have none. Its competing phases and elements may have used any of our builds. Put on one zero, their energies agreed within 0.13 meV per atom in nine of ten, but about one magnetic run in fifty ended in another state."}, "notes": ["The moments are spins alone, and a site's is that within a sphere whose radius is about 0.4 of its atom's shortest bond.", "A label such as O4 counts that element's sites, in the structure's order.", "In our tests on oxides, the gap in r²SCAN with a U missed measured ones by 0.5 eV on average, and was about as often too wide as too narrow."], "caution": "Some of these results are doubtful; see the notes after them.", "values": {"magnetic_order": "antiferromagnetic", "kind_of_order_is_decided_in_this_method": true, "net_moment_μB_per_formula_unit": 0.0, "site_moments_μB": {"Cr": [0.78, -0.78], "O4": [0.15, -0.15]}, "list_of_orders": [{"order": "the ground state's order (spins opposed in none of the Cr–Cr pairs at 2.88 Å, none at 3.64 Å, none at 4.25 Å and all at 7.06 Å)", "energy_meV_per_magnetic_atom": -11.3}, {"order": "spins opposed in none of the Cr–Cr pairs at 2.88 Å, none at 3.64 Å, all at 4.25 Å and all at 7.06 Å", "energy_meV_per_magnetic_atom": -9.9}, {"order": "spins opposed in all of the Cr–Cr pairs at 2.88 Å, none at 3.64 Å, none at 4.25 Å and all at 7.06 Å", "energy_meV_per_magnetic_atom": -3.2}, {"order": "spins opposed in all of the Cr–Cr pairs at 2.88 Å, none at 3.64 Å, all at 4.25 Å and all at 7.06 Å", "energy_meV_per_magnetic_atom": -2.3}, {"order": "parallel spins", "energy_meV_per_magnetic_atom": 0}, {"order": "spins opposed in half of the Cr–Cr pairs at 2.88 Å, all at 3.64 Å, all at 4.25 Å and none at 7.06 Å", "energy_meV_per_magnetic_atom": 9.7}]}, "structure": {"cell": {"a": 3.636, "b": 18.58, "c": 4.253}, "sites": [["Cr", "4e", 0, 0.1899, 0], ["Mo", "2a", 0, 0, 0.0661], ["O", "2a", 0, 0, 0.6685], ["O", "2b", 0, 0.5, 0.1741], ["O", "4e", 0, 0.101, 0.137], ["O", "4e", 0, 0.1872, 0.6364], ["O", "4e", 0, 0.2908, 0.0957]], "relaxed_in": "r²SCAN+U+rVV10 (U = 1 eV on Cr and 2.7 eV on Mo)", "starting_structure": "a calculated one from the Alexandria database"}, "ground_state": {"method": "r²SCAN+U+rVV10", "program": "dft", "energy_above_hull_meV_per_atom": 122}, "notes_on_the_results": {"notes": ["By their coarse meshes of k-points, the list's energies can be several meV off.", "Another structure of this formula, one from Alexandria in space group Cm, lies 25 meV per atom below the crystal.", "Spins are parallel out to 5.89 Å, and opposed in all of the Cr–Cr pairs at 7.06 Å and in none at 7.27 Å. The spins form (010) layers 2.2 to 7.1 Å apart, two up and two down. The pairs that O bridges at over 140° are Cr–O–Cr at 3.64 Å (147°), all parallel.", "This is the lowest state found from 18 collinear starts. The list's distances and energies, per Cr, are from rougher runs with fewer k-points, on the structure relaxed from parallel spins. With the two compared states relaxed and with the full k-points, this state lies 11.4 meV per Cr below parallel spins. The list leaves out further states, from +1.3 up.", "The electrons with a U may settle in several states, and this is the lowest that a search found in this cell."]}}